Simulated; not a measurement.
{"formula": "Hf3Fe7Co2", "space_group": "R-3m", "property": "magnetocrystalline anisotropy and orbital moments", "method": {"name": "r²SCAN with spin–orbit coupling, in the projected form, by second variation, summed by tetrahedra, without the spins' canting", "program": "dft", "known_error": "On 20 ferromagnetic metals in our tests, given their measured structures and orders, it had the measured easy direction for 16 and the anisotropy constant within a factor of two for 10, but another order can reverse its sign. r²SCAN has no unique form for spins that can tilt. On 60 random magnets with small cells, in the DFT code but with smearing, older PAW data and coarser k-meshes, the spin–orbit part in its multicollinear form, which we trust less, differed from the projected form's by a median of 21%, and had the other sign for 6."}, "notes": ["The anisotropy field is 2K/M, the magnetic hardness is √(K/μ₀M²), and the bound on the energy product is for a coercivity as large as that field.", "With so heavy an element, second variation can be a third off a self-consistent result.", "The anisotropy is for 0 K, and includes the dipolar energy. We haven't tested the orbital moments against measurements.", "An element's sites are numbered as they come in the structure.", "The remaining notes are on the crystal's structure and ground state.", "r²SCAN puts the magnetic metals Cr, Fe and Co too low in energy beside many of their compounds, so one that has been made can seem unstable, most of all where that element is among its competing phases.", "r²SCAN can give a metal moments that are too large, or that the real one lacks, and can choose the wrong order."], "structure": {"cell": {"a": 4.9, "c": 23.903}, "sites": [["Hf", "3a", 0, 0, 0], ["Hf", "6c", 0, 0, 0.1421], ["Fe", "3b", 0, 0, 0.5], ["Fe", "18h", 0.1654, 0.8346, 0.2501], ["Co", "6c", 0, 0, 0.3332]], "relaxed_in": "r²SCAN", "starting_structure": "a calculated one from the Alexandria database"}, "values": {"anisotropy_constant_MJ_per_m3": 1.39, "anisotropy_energy_meV_per_magnetic_atom": 0.16, "easy_axis": "c", "direction_is_clear_of_the_k_point_error": true, "anisotropy_field_T": 2.9, "magnetic_hardness_parameter": 1.1, "bound_on_the_energy_product_kJ_per_m3": 290, "spin_magnetisation_T": 1.21, "orbital_moments_μB": {"spins along c": {"Hf1": -0.065, "Hf2": -0.045, "Fe1": 0.057, "Fe2": 0.048, "Co": 0.153}, "spins along a": {"Hf1": -0.051, "Hf2": -0.048, "Fe1": 0.045, "Fe2": 0.056, "Co": 0.094}}}, "ground_state": {"method": "r²SCAN", "program": "dft", "energy_above_hull_meV_per_atom": 81, "magnetic_order": "ferrimagnetic"}, "notes_on_the_results": {"notes": ["Spin–orbit coupling is added to the collinear state by second variation. In r²SCAN the spin moments within atomic spheres are Hf1 −0.44, Hf2 −0.54, Fe1 2.38, Fe2 2.54, Co 1.74 μB. The magnetic atoms are taken to be those of Fe1, Fe2 and Co.", "The easy axis is c. Spins at right angles to it, along a, cost 0.160 meV per magnetic atom more, so K = 1.39 MJ/m³, to within about 0.16 from the k-points and how they are summed.", "In meV per magnetic atom, the energy along a less that along c is made of +0.192 from spin–orbit coupling in second variation with smearing, −0.036 from removing the smearing and +0.005 from the dipolar fields between the atoms (without a sample's shape). Half the change in each element's spin–orbit energy is Hf +0.137, Fe −0.084, Co +0.119. That splits what two elements cause together equally between them, and would add up to the first part if second order were exact.", "Orbital moments are means over a site's atoms, projected on orthogonalised (Löwdin) atomic orbitals, in second variation, and positive where parallel to the atom's spin.", "The dipolar part is summed over the spin density of the run without spin–orbit coupling. It leaves out each atom's field on itself, taking an atom to be all the points that lie nearest to it. With touching spheres as the atoms, it would be +0.006 meV per magnetic atom, in place of +0.005.", "In its projected form, r²SCAN sees the spin density only along the direction that is being tested, so a tilt of the spins away from that direction has no exchange field. Symmetry lets the spins cant when they lie along some of these directions. The projected form leaves out the energy of that canting, which can exceed the whole anisotropy, and reverse its sign.", "The finest k-mesh has 6,912 points. The directions' energies are summed on it by tetrahedra, which have no smearing but converge more slowly with the k-mesh. The density, the spin and orbital moments and the elements' shares have a Gaussian smearing of 0.1 eV. The PAW data and the cutoff, of 561 eV, are the defaults of the DFT code."]}, "run_times": {"this_property": ["r²SCAN single point (12 atoms, 256 k-points, spin-polarised): 50 s on 4 vCPUs (Intel Xeon).", "NumPy and SciPy, dipolar sum over the spin density: 6 s on 4 vCPUs (Intel Xeon).", "r²SCAN single point with force-theorem magnetic anisotropy, continued from the converged state, 2 runs (12 atoms, 256 k-points, spin-polarised): 6.3 min (2,048-point k-mesh for the non-self-consistent bands) and 16 min (6,912-point k-mesh for the non-self-consistent bands) on 4 vCPUs (Intel Xeon).", "Together these used 93 vCPU-minutes."]}}